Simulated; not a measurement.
{"formula": "OsO4", "space_group": "C2/c", "property": "relaxed structure and ground state", "method": {"name": "PBE", "program": "VASP 6.6.1", "in_general": "The crystal is relaxed with density functional theory in VASP, a plane-wave PAW code, using PBE, a GGA functional, with spin. DFT starts from a learned potential's guess (PET-MAD or PET-OMat) where that lies near the starting structure, and from the starting structure too where the guess goes far. A few collinear magnetic orders are tried wherever a moment survives, and the relaxation keeps the starting symmetry unless such an order lowers it. All this is at 0 K, for perfectly ordered crystals, without zero-point energy, spin–orbit coupling, a Hubbard U or long-range dispersion forces. VASP gives the energies, forces and stresses, and our own optimiser moves the atoms and the cell, with the stress corrected for the finite cutoff.", "caveats": ["An early structure has it in C2. This is the later one, in C2/c."]}, "caution": "Some of these results are doubtful; see the notes after them.", "structure": {"cell": {"a": 10.138, "b": 5.089, "c": 9.435, "beta": 116.15}, "sites": [["Os", "4e", 0, 0.2507, 0.25], ["O", "8f", 0.1057, 0.0558, 0.4078], ["O", "8f", 0.1116, 0.4456, 0.2008]], "relaxed_in": "PBE", "starting_structure": "a calculated one from the Materials Project", "before_relaxation": {"space_group": "C2/c", "cell": {"a": 9.322, "b": 4.436, "c": 8.466, "beta": 116.43}, "sites": [["Os", "4e", 0, 0.2467, 0.25], ["O", "8f", 0.1172, 0.0232, 0.4252], ["O", "8f", 0.1192, 0.47, 0.1927]]}}, "values": {"volume_Å3_per_atom": 21.85, "density_g_per_cm3": 3.86, "formation_energy_eV_per_atom": -1.028, "band_gap_eV": 3.58, "least_direct_gap_eV": 3.61, "magnetic_order": "none"}, "notes_on_the_results": {"notes": ["Relaxed OsO₄: space group C2/c, 10 atoms in the primitive cell, 21.85 Å³ per atom, 3.86 g/cm³", "Neighbours: Os has 4 O at 1.72 Å [OsO₄ tetrahedron]. O1 has 1 Os at 1.72 Å. O2 has 1 Os at 1.72 Å.", "The strongest bonds, judged by their lengths, form separate OsO₄ groups, and the shortest contact between those is O–O at 3.32 Å.", "Formation energy: −1.028 eV per atom, from hcp Os (space group P6_3/mmc) and O₂ molecules.", "Magnetism: no moments survive from a start with parallel spins.", "Band gap (PBE): 3.58 eV, indirect, from the zone-boundary point k = (0.5, 0.5, −0.5) to the zone-boundary point k = (1, 0, 0). The least direct gap is 3.61 eV, at the zone-boundary point k = (1, 0, 0). Here k is in the reciprocal axes of the conventional cell."], "on_the_method": {"caveats": ["Its layers, chains or molecules are all but unbound in this functional, so its volume probably depends on where the relaxation stopped."]}}, "run_times": {"this_calculation": ["VASP, PBE single point (10 atoms, 30 k-points, spin-polarised, light settings): 25 s on 16 vCPUs (AMD EPYC).", "The learned potential PET-OMat, finite-difference Hessian to precondition DFT's relaxation, 3 runs (10 atoms): 7 to 8 s each on 4 vCPUs (AMD EPYC), summing to 23 s.", "VASP, PBE relaxation, 3 runs (10 atoms): from 33 s (24 k-points, 3 steps) to 2.5 min (30 k-points, 10 steps) on 16 vCPUs (AMD EPYC), summing to 5.3 min.", "VASP, PBE single point with band energies (10 atoms, 60 k-points, bands at 142 k-points): 78 s on 16 vCPUs (Intel Xeon).", "Together these used 1.9 vCPU-hours."]}}